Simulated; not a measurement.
{"material": "amorphous NbScO₄ on GaN", "family": "amorphous insulators on GaN and silicon carbide", "design": {"channel": "GaN", "host": "Sc", "guest": "Nb", "share": 0.5, "nitrogen": 0}, "what": "one cell of amorphous NbScO₄", "formula": "Nb17Sc17O68", "method": "Quenched from the melt with the learned potential PET-MAD, which also gave the vibrations, and relaxed with its cell in r²SCAN (our DFT code). The gap with vibrations is from one snapshot, so its difference from the gap at rest is noisy. A gap is at Γ. It passes over one filled level for every 20 anions, and up to as many empty ones that are spread over fewer than ten atoms. The number of empty levels that are passed over is 1 in r²SCAN, 1 in HSE06, and in dielectric-dependent PBE0 1 at rest and 2 in the snapshot. So those four gaps may not all end on the same level. With 1 empty level passed over in each, and the same filled ones, the gaps would be 3.72, 4.79, 5.29 and 4.79 eV. Our DFT code is version 0.2.0, and VASP is version 6.6.1, in our patched build r10. PET-MAD gives forces in two ways, as the gradient of its energy and by a quicker direct prediction, which needn't agree with it. This cell was quenched with the gradient, and the glasses in the method's own check against measurements with the direct forces. The optical permittivity is from r²SCAN in VASP.", "check_against_measurements": {"summary": "Barriers for holes were compared with 18 photoemission values from three groups, mostly of simple oxides on GaN. A change of insulator within one group's values was 0.63 eV off, against 1.03 eV for predicting no change, but among the metal oxides alone it was hardly better than predicting no change. Barriers for electrons failed the same check (1.6 eV off, no better than no change), and oxynitrides, the interface's own dipole and the other properties are unchecked.", "properties": {"barrier for holes": {"bar": "missed, with an error in a change of 0.63 eV, where 0.5 was allowed and predicting no change gives 1.03", "least_change_taken_as_resolved": "0.65 eV"}}, "failed": {"barrier for electrons": "an error in a change of 1.63 eV, against a bar of 0.50 and 1.60 for predicting no change"}}, "known_limit": "Against 12 measured cases on GaN and SiC, ten of this method's conduction edges were within about 0.8 eV, as often high as low. MgO's was about 3 eV too low, and that of an oxide of Al and Ti 1.5 eV too high. So a change in the barrier for electrons between insulators was no better than predicting none.", "caveats": ["By our own rule, a cell is partly crystallised if its cations' strongest Bragg peak is over half a perfect crystal's. Glassy ones have 0.15 to 0.4 of it, and some lie between.", "The hybrid's gaps of these glasses can miss those of real films by about 2 eV either way. Silica's is 9.9 eV against a measured 8.9 (Afanas'ev and Stesmans, 2000), and MgO's barriers on GaN are 2.3 eV for holes and 0.1 for electrons, against a measured 1.2 and 2.8 (Supardan and colleagues, 2019)."], "quench_ps": 13.8, "partly_crystallised": false, "density_g_cm3": 4.203, "optical_permittivity_zz": 4.525, "gap_ev": {"r2scan": 3.724, "hse06": 4.792, "dielectric_dependent_pbe0": 5.291, "dielectric_dependent_pbe0_with_vibrations": 4.95}, "cations": {"Nb": {"anions_around": 5.706, "median_bond_angstrom": 1.969}, "Sc": {"anions_around": 6.176, "median_bond_angstrom": 2.11}}, "largest_force_left_ev_angstrom": 0.19, "structure_from_learned_potential": {"lattice_angstrom": [[11.374, 0.0, 0.0], [0.0, 11.374, 0.0], [0.0, 0.0, 11.374]], "sites_fractional": [["Nb", 0.6473, 0.1938, 0.9259], ["Nb", 0.3819, 0.9407, 0.0955], ["O", 0.4067, 0.065, 0.7781], ["O", 0.8823, 0.1112, 0.2382], ["Sc", 0.2638, 0.0991, 0.8894], ["O", 0.0842, 0.1624, 0.944], ["O", 0.2917, 0.8738, 0.2201], ["Sc", 0.9451, 0.9232, 0.2282], ["O", 0.6995, 0.6818, 0.7782], ["O", 0.9065, 0.547, 0.1848], ["Nb", 0.0575, 0.0022, 0.7502], ["O", 0.2085, 0.7133, 0.0249], ["O", 0.6785, 0.3334, 0.9894], ["Sc", 0.3913, 0.2388, 0.0961], ["Sc", 0.797, 0.4463, 0.4785], ["Nb", 0.2638, 0.4041, 0.5333], ["O", 0.8811, 0.7684, 0.6544], ["O", 0.501, 0.1557, 0.9835], ["O", 0.7071, 0.0656, 0.0543], ["O", 0.6812, 0.9189, 0.8393], ["Nb", 0.8542, 0.6662, 0.2964], ["O", 0.1112, 0.3964, 0.8661], ["O", 0.3679, 0.5222, 0.4822], ["O", 0.5235, 0.5326, 0.2903], ["O", 0.6343, 0.2286, 0.7585], ["O", 0.0834, 0.2789, 0.2177], ["O", 0.3055, 0.2777, 0.9319], ["O", 0.5098, 0.1296, 0.5675], ["Nb", 0.1633, 0.1685, 0.3252], ["O", 0.5333, 0.1984, 0.2256], ["Sc", 0.4866, 0.5696, 0.0979], ["Sc", 0.545, 0.3152, 0.6243], ["O", 0.6639, 0.5799, 0.092], ["Sc", 0.6308, 0.0076, 0.5121], ["Sc", 0.0398, 0.447, 0.2871], ["O", 0.1134, 0.6543, 0.5826], ["O", 0.7391, 0.593, 0.3803], ["O", 0.8073, 0.8142, 0.235], ["O", 0.7956, 0.5435, 0.9205], ["Sc", 0.6403, 0.0521, 0.2266], ["Sc", 0.7973, 0.4479, 0.0725], ["O", 0.7785, 0.8028, 0.0016], ["O", 0.2048, 0.1229, 0.7054], ["O", 0.5102, 0.0113, 0.3682], ["Sc", 0.0037, 0.1624, 0.1057], ["O", 0.3736, 0.6656, 0.1999], ["O", 0.2056, 0.4379, 0.6776], ["O", 0.281, 0.0729, 0.418], ["O", 0.924, 0.3105, 0.0226], ["O", 0.3414, 0.5284, 0.9312], ["Nb", 0.7465, 0.8611, 0.6995], ["O", 0.7715, 0.0184, 0.6322], ["Nb", 0.9615, 0.6713, 0.5453], ["Sc", 0.7704, 0.5069, 0.743], ["O", 0.6323, 0.8483, 0.5889], ["O", 0.1498, 0.3693, 0.4241], ["Sc", 0.2312, 0.7827, 0.6047], ["O", 0.3443, 0.2607, 0.5451], ["O", 0.5184, 0.6814, 0.9567], ["Nb", 0.1937, 0.7137, 0.182], ["O", 0.501, 0.7683, 0.3958], ["O", 0.9393, 0.9827, 0.0607], ["O", 0.7941, 0.2533, 0.5301], ["O", 0.3009, 0.0828, 0.0709], ["O", 0.5324, 0.9365, 0.1479], ["O", 0.0508, 0.7866, 0.2127], ["O", 0.96, 0.556, 0.4068], ["Nb", 0.4104, 0.6449, 0.3661], ["Sc", 0.4358, 0.1747, 0.3889], ["Nb", 0.874, 0.1871, 0.392], ["O", 0.3505, 0.9244, 0.5753], ["O", 0.6678, 0.4388, 0.6156], ["O", 0.8037, 0.1261, 0.8746], ["O", 0.0268, 0.1466, 0.4384], ["O", 0.915, 0.9352, 0.8173], ["O", 0.2773, 0.7436, 0.4174], ["O", 0.5449, 0.3239, 0.4233], ["O", 0.7314, 0.0749, 0.385], ["O", 0.1073, 0.0527, 0.2305], ["O", 0.4228, 0.382, 0.7368], ["Nb", 0.2926, 0.4098, 0.8343], ["Nb", 0.5673, 0.3714, 0.2648], ["Nb", 0.8104, 0.9685, 0.9553], ["Sc", 0.8074, 0.188, 0.6976], ["O", 0.3119, 0.24, 0.2696], ["O", 0.1625, 0.9562, 0.861], ["O", 0.9832, 0.1623, 0.7338], ["O", 0.162, 0.5626, 0.2336], ["O", 0.7185, 0.3737, 0.226], ["O", 0.4676, 0.3958, 0.1217], ["Nb", 0.6887, 0.6778, 0.9466], ["Nb", 0.993, 0.2893, 0.8692], ["O", 0.0972, 0.9059, 0.6283], ["O", 0.3766, 0.8786, 0.9513], ["Nb", 0.3494, 0.0803, 0.633], ["O", 0.9311, 0.7738, 0.4163], ["Sc", 0.3416, 0.7121, 0.8961], ["Sc", 0.3673, 0.905, 0.3916], ["O", 0.8781, 0.5346, 0.61], ["O", 0.3055, 0.7148, 0.7359], ["O", 0.8617, 0.3496, 0.7786], ["O", 0.8949, 0.3431, 0.3527]]}, "structure_after_r2scan": {"lattice_angstrom": [[11.013, 0.515, -0.041], [0.515, 10.653, 0.141], [-0.041, 0.141, 11.585]], "sites_fractional": [["Nb", 0.6429, 0.1908, 0.9428], ["Nb", 0.3643, 0.9352, 0.1193], ["O", 0.3426, 0.1029, 0.7461], ["O", 0.8946, 0.1732, 0.2109], ["Sc", 0.3066, 0.1322, 0.9122], ["O", 0.1223, 0.1806, 0.9248], ["O", 0.316, 0.893, 0.2764], ["Sc", 0.9454, 0.9776, 0.2391], ["O", 0.631, 0.6815, 0.7505], ["O", 0.9237, 0.5797, 0.1725], ["Nb", 0.0321, 0.9463, 0.729], ["O", 0.2689, 0.7832, 0.0942], ["O", 0.6819, 0.3201, 0.0349], ["Sc", 0.3876, 0.2757, 0.1183], ["Sc", 0.732, 0.459, 0.4421], ["Nb", 0.2101, 0.394, 0.5605], ["O", 0.8453, 0.7116, 0.6794], ["O", 0.482, 0.1719, 0.9688], ["O", 0.6956, 0.0441, 0.0545], ["O", 0.6661, 0.8855, 0.8492], ["Nb", 0.8634, 0.6995, 0.2871], ["O", 0.1008, 0.455, 0.8497], ["O", 0.3501, 0.5058, 0.5293], ["O", 0.5491, 0.4571, 0.3552], ["O", 0.626, 0.2548, 0.7821], ["O", 0.105, 0.2968, 0.195], ["O", 0.2992, 0.3332, 0.9674], ["O", 0.5708, 0.1781, 0.5439], ["Nb", 0.1816, 0.169, 0.3], ["O", 0.556, 0.1888, 0.2136], ["Sc", 0.4571, 0.6103, 0.0877], ["Sc", 0.5139, 0.3231, 0.6477], ["O", 0.6402, 0.5944, 0.0583], ["Sc", 0.6983, 0.0372, 0.5015], ["Sc", 0.0471, 0.4634, 0.2808], ["O", 0.1208, 0.5681, 0.5816], ["O", 0.7362, 0.6247, 0.3418], ["O", 0.8054, 0.8587, 0.2151], ["O", 0.7718, 0.5527, 0.885], ["Sc", 0.6525, 0.9999, 0.2253], ["Sc", 0.8149, 0.4768, 0.0443], ["O", 0.7858, 0.7732, 0.0045], ["O", 0.1236, 0.0493, 0.6084], ["O", 0.5491, 0.0024, 0.3759], ["Sc", 0.018, 0.1849, 0.0782], ["O", 0.4057, 0.6503, 0.2504], ["O", 0.1248, 0.3127, 0.6752], ["O", 0.3125, 0.0718, 0.4267], ["O", 0.9362, 0.3312, 0.9776], ["O", 0.315, 0.5806, 0.9794], ["Nb", 0.7125, 0.8418, 0.6966], ["O", 0.8041, 0.9832, 0.6543], ["Nb", 0.9547, 0.67, 0.5434], ["Sc", 0.7587, 0.5285, 0.7073], ["O", 0.6076, 0.8922, 0.5802], ["O", 0.1505, 0.36, 0.4193], ["Sc", 0.2337, 0.7109, 0.6071], ["O", 0.3418, 0.2543, 0.5543], ["O", 0.482, 0.7303, 0.9419], ["Nb", 0.2122, 0.7341, 0.2552], ["O", 0.5125, 0.7067, 0.4649], ["O", 0.9494, 0.9946, 0.058], ["O", 0.8268, 0.1823, 0.5343], ["O", 0.3153, 0.1088, 0.1135], ["O", 0.5259, 0.898, 0.1476], ["O", 0.0527, 0.8099, 0.2619], ["O", 0.9966, 0.6062, 0.3871], ["Nb", 0.4313, 0.5869, 0.4046], ["Sc", 0.4603, 0.1797, 0.3983], ["Nb", 0.8771, 0.2099, 0.379], ["O", 0.3343, 0.8908, 0.587], ["O", 0.6413, 0.4399, 0.6001], ["O", 0.7826, 0.095, 0.8706], ["O", 0.0484, 0.1413, 0.3985], ["O", 0.9254, 0.8854, 0.84], ["O", 0.2701, 0.7189, 0.421], ["O", 0.6986, 0.2825, 0.3644], ["O", 0.7949, 0.0401, 0.352], ["O", 0.1192, 0.0536, 0.2031], ["O", 0.3631, 0.4007, 0.7441], ["Nb", 0.2691, 0.4745, 0.8607], ["Nb", 0.6269, 0.3518, 0.2176], ["Nb", 0.8236, 0.9382, 0.9696], ["Sc", 0.8022, 0.1815, 0.7086], ["O", 0.3303, 0.2626, 0.2867], ["O", 0.1669, 0.8976, 0.8087], ["O", 0.9785, 0.1278, 0.7611], ["O", 0.1856, 0.5707, 0.234], ["O", 0.766, 0.4243, 0.2024], ["O", 0.4795, 0.4275, 0.1407], ["Nb", 0.6543, 0.6998, 0.9196], ["Nb", 0.021, 0.3004, 0.8236], ["O", 0.0585, 0.8045, 0.6168], ["O", 0.3409, 0.946, 0.9529], ["Nb", 0.2829, 0.0675, 0.6034], ["O", 0.8725, 0.7926, 0.4476], ["Sc", 0.2982, 0.7686, 0.905], ["Sc", 0.417, 0.8826, 0.4276], ["O", 0.8545, 0.5313, 0.5554], ["O", 0.2707, 0.6518, 0.7696], ["O", 0.868, 0.352, 0.7506], ["O", 0.9054, 0.3788, 0.3777]]}, "run_times": ["r²SCAN and HSE06 on the channel's crystal in our DFT code (4 atoms): 11 s on 16 vCPUs (Intel Xeon).", "melt and quench of the insulator on the channel with PET-MAD, 10 runs (285 atoms): 1,416 to 2,450 s each on 16 vCPUs (AMD EPYC).", "r²SCAN relaxation of the stack in our DFT code, 10 runs (375 atoms): 530 to 1,144 s each on 16 vCPUs (AMD EPYC, Intel Xeon).", "melt, quench and vibrations of the glass with PET-MAD, on its energy's gradient, 6 runs (102 atoms): 2,615 to 4,634 s each on 4 vCPUs (AMD EPYC).", "r²SCAN relaxation of the glass in our DFT code, 6 runs (102 atoms): 114 to 971 s each on 16 vCPUs (AMD EPYC, Intel Xeon).", "levels of the glass in our DFT code, once with HSE06 and twice with dielectric-dependent PBE0, 6 runs (102 atoms): 189 to 408 s each on 16 vCPUs (AMD EPYC, Intel Xeon)."]}